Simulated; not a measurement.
{"formula": "TiCoSi", "space_group": "Pnma", "property": "dilute substitutional solute", "of": {"solute": "S"}, "method": {"name": "r²SCAN supercell, relaxed in a fixed cell and corrected for its strain", "program": "dft", "known_error": "In pure non-magnetic metals, plain r²SCAN missed 22 measured heats of solution by 0.13 eV on average and up to 0.5, 32 changes of volume by 0.6 Å³ and up to 3.8, with transition metals' the worst, and 18 bindings with a vacancy by 0.07 eV and up to 0.2, and all three heats at saturation were 0.3 to 0.7 eV too high; no compound was checked; no magnet was checked in this functional."}, "notes": ["One atom of S took the place of one of Si or Co or Ti in a ferromagnetic supercell of 72 atoms that repeats every 9.9 Å, and the atoms were relaxed in the fixed cell. Each of three unlike sites was calculated.", "The remaining notes are on the crystal's structure and ground state.", "r²SCAN can give a metal moments that are too large, or that the real one lacks, and can choose the wrong order."], "caution": "The crystal's structure or ground state is in some doubt; see the notes after the results.", "values": {"replaces": "Si", "heat_of_solution_from_its_element_eV": -1.93, "chemical_potential_of_the_replaced_atom_for_that_heat_from_its_element_eV": -1.37, "heat_of_solution_at_saturation_eV": 0.91, "change_of_volume_Å3_per_solute_atom": -3.7}, "structure": {"cell": {"a": 6.064, "b": 3.732, "c": 6.822}, "sites": [["Ti", "4c", 0.0109, 0.25, 0.1922], ["Co", "4c", 0.1498, 0.25, 0.5626], ["Si", "4c", 0.276, 0.25, 0.8856]], "relaxed_in": "r²SCAN", "starting_structure": "a calculated one from the Materials Project"}, "ground_state": {"method": "r²SCAN", "program": "dft", "energy_above_hull_meV_per_atom": 0, "magnetic_order": "ferromagnetic"}, "notes_on_the_results": {"notes": ["Its heat of solution on Si is −1.93 eV, counted from orthorhombic S₈ (space group Fddd), so dissolving it gives off heat. That is for the growth of the host that favours the solute most, with a chemical potential, counted from the element at 0 K, of −1.37 eV for Si, in equilibrium with solid Co₂TiSi from the Materials Project and solid Ti₅Si₃ from the Materials Project. The heat would be 0.69 eV on Co and 2.31 eV on Ti, in the growth that favours each. So those differences needn't be site preferences. The S prefers the site of Si to that of Co by 2.87 eV where the host is grown poorest in Si, the site of Si to that of Co by 1.83 eV where it is poorest in Co, and the site of Si to that of Co by 2.00 eV where it is poorest in Ti. At saturation the heat on Si is 0.91 eV, with chemical potentials, counted from the elements at 0 K, of −1.97 eV for S and −0.50 eV for Si, in equilibrium with solid Co₂TiSi from the Materials Project and solid TiS from the Materials Project. The higher the heat at saturation, the less dissolves.", "With the S on Si, relaxing moves the nearest atoms: 4 Co by 0.04 Å inwards on average; 5 Ti by 0.03 Å inwards on average. The S ends 0.06 Å off the site, and as nearest neighbours has 4 Co at 2.25 to 2.29 Å and 5 Ti at 2.55 to 2.61 Å. By the cell's stress and the host's bulk modulus, each atom of S would shrink the crystal by 3.7 Å³, or 29% of a mean atom's volume. The S has next to no moment. It changes the crystal's net moment by −0.83 μB.", "On Co the S would change the volume by +3.3 Å³, ends 0.66 Å off the site, and has 3 Si at 2.27 to 2.54 Å and 5 Ti at 2.44 to 2.63 Å. On Ti it would change the volume by +2.6 Å³, ends 0.79 Å off the site, and has 3 Co at 2.28 to 2.35 Å, 2 Si at 2.39 Å and 1 Ti at 2.40 Å.", "No site between the atoms was calculated. Each cell was relaxed again after the S had been pushed 0.3 Å off its place, so that no symmetry could hold it. That gained no more than 0.02 eV. A lower form may still have been missed. Zero-point motion and the entropy of vibrations are left out.", "The remaining notes are on the crystal's structure and ground state.", "Learned potentials relaxed some other structures of this formula and put them higher, and DFT didn't calculate them, so one may still be lower."]}, "run_times": {"this_property": ["Choice of a supercell: 3 s on 16 vCPUs (AMD EPYC).", "r²SCAN single point (12 atoms, 960 k-points, spin-polarised): 2.3 min on 4 vCPUs (AMD EPYC).", "r²SCAN single point, 5 runs (spin-polarised): from 45 s (12 atoms, 960 k-points) to 15 min (72 atoms, 160 k-points) on 16 vCPUs (AMD EPYC), summing to 37 min.", "r²SCAN relaxation in a fixed cell, 9 runs (72 atoms, 18 k-points, spin-polarised): from 2.4 min (4 steps) to 4.5 min (9 steps) on 16 vCPUs (AMD EPYC), summing to 29 min.", "Together these used 18 vCPU-hours.", "Its runs, timed or not, include those on the perfect crystal, but not any shared ones behind its elements' energies and its competing phases."]}}